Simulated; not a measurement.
{"formula": "Ca2Pd3ZnGa4", "space_group": "P-4m2", "property": "Bader charges", "method": {"name": "r²SCAN, with Bader's analysis of the density", "program": "our DFT code", "known_error": "In our tests on over 100 crystals, our DFT code's and VASP's mean charges of an element differed by 0.01 e in the median, and by about 0.3 e at most, in perchlorates, where our DFT code's match a calculation with all the electrons."}, "notes": ["Sites are numbered by element in the order of the structure's list, and are given only where an element's atoms differ by 0.05 e or more.", "A Bader charge is not an oxidation state: in a salt it's usually smaller, and in an alloy it also counts how the atoms share the space.", "Our own script averages the atoms' charges, and gives any maximum of the density on a bond between two like atoms of a non-metal or metalloid to those atoms.", "Electrons between the atoms, as in an electride, count as an atom's unless the density has a maximum there."], "values": {"mean_charges_e": {"Ca": 1.44, "Pd": -1.03, "Zn": -0.13, "Ga": 0.08}, "charges_of_unlike_sites_e": {"Pd1": -0.86, "Pd2": -1.11, "Ga1": 0.24, "Ga2": 0.24, "Ga3": -0.07}, "mean_basin_volumes_Å3": {"Ca": 14.2, "Pd": 23.9, "Zn": 17.5, "Ga": 17.9}}, "structure": {"cell": {"a": 4.27, "c": 10.366}, "sites": [["Ca", "2g", 0, 0.5, 0.2485], ["Pd", "1a", 0, 0, 0], ["Pd", "2g", 0, 0.5, 0.6309], ["Zn", "1b", 0.5, 0.5, 0], ["Ga", "1c", 0.5, 0.5, 0.5], ["Ga", "1d", 0, 0, 0.5], ["Ga", "2g", 0, 0.5, 0.8697]], "relaxed_in": "r²SCAN", "starting_structure": "a calculated one from the Alexandria database"}, "ground_state": {"method": "r²SCAN", "program": "our DFT code", "energy_above_hull_meV_per_atom": 35, "magnetic_order": "none"}, "run_times": {"this_property": ["Our DFT code, r²SCAN single point with Bader charges (10 atoms, 486 k-points): 42 s on 4 vCPUs (AMD EPYC)."]}}